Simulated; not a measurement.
{"formula": "Mn2FeSi", "space_group": "I4/mmm", "property": "electric field gradients and quadrupole couplings", "method": {"name": "r²SCAN", "program": "dft", "known_error": "In our tests on 74 crystals, none a known magnet or with a U, 83 quadrupole couplings lay typically 10% from the measured ones, but small ones can be far off, and in four salts with nearly degenerate d orbitals Fe's Mössbauer splittings were mostly 1.6 to 3 times too large."}, "notes": ["The gradients are for atoms at rest. Vzz is the tensor's principal value of largest size. A coupling is the size of eQVzz/h, for the isotope's tabulated quadrupole moment Q (Stone, IAEA, INDC(NDS)-0833, 2021). A site's number counts its element's sites in the structure's order.", "The gradients are those of the magnetic state, whose order, uneven filling of the orbitals or slight distortion can give a site a gradient or an asymmetry that the structure's symmetry forbids. Where it makes a site's atoms differ, the largest is given. An NQR line leaves out the hyperfine field of that order, which would split it.", "The remaining notes are on the crystal's structure and ground state.", "r²SCAN puts the magnetic metals Cr, Fe and Co too low in energy beside many of their compounds, so one that has been made can seem unstable, most of all where that element is among its competing phases.", "r²SCAN can give a metal moments that are too large, or that the real one lacks, and can choose the wrong order.", "r²SCAN's large moments on Mn made several metals' volumes over 5% too large in our tests."], "caution": "Some of these results are doubtful; see the notes after them.", "values": {"sites": {"Mn1": {"Vzz_1e21_V_per_m2": 3.4, "asymmetry": 0.29, "Vzz_axis": "at right angles to c", "isotope": "55Mn", "quadrupole_coupling_size_MHz": 27.1, "highest_NQR_line_MHz": 8.01}, "Mn2": {"Vzz_1e21_V_per_m2": -2.12, "asymmetry": 0.0, "Vzz_axis": "along c (towards a neighbouring Si)", "isotope": "55Mn", "quadrupole_coupling_size_MHz": 16.9, "highest_NQR_line_MHz": 5.08}, "Fe": {"Vzz_1e21_V_per_m2": 1.57, "asymmetry": 0.0}, "Si": {"Vzz_1e21_V_per_m2": 0.69, "asymmetry": 0.0}}}, "structure": {"cell": {"a": 4.1, "c": 11.547}, "sites": [["Mn", "4c", 0, 0.5, 0], ["Mn", "4e", 0, 0, 0.1279], ["Fe", "4d", 0, 0.5, 0.25], ["Si", "4e", 0, 0, 0.3523]], "relaxed_in": "r²SCAN", "starting_structure": "a calculated one from the Alexandria database"}, "ground_state": {"method": "r²SCAN", "program": "dft", "energy_above_hull_meV_per_atom": 47, "magnetic_order": "ferrimagnetic"}, "notes_on_the_results": {"notes": ["By Löwdin's projections, Mn1's d orbitals hold 5.69 electrons, and dxy + dx²−y² − (dxz + dyz)/2 − dz² is +0.05, with z along the axis of Vzz; Mn2's d orbitals hold 5.77 electrons, and dxy + dx²−y² − (dxz + dyz)/2 − dz² is +0.01, with z along the axis of Vzz. These counts move charge from anions to cations, so they compare only between sites with like neighbours, and to about 0.03 electron. A positive imbalance makes Vzz more positive, but uneven p orbitals, which aren't counted, often outweigh it.", "At Fe and Si, a coarser mesh of k-points may change the gradient by up to a quarter, or by 0.04 × 10²¹ V/m² where it is small."]}, "run_times": {"this_property": ["r²SCAN single point with electric field gradients, 2 runs (8 atoms, spin-polarised): 28 s (1,944 k-points) and 65 s (4,000 k-points) on 16 vCPUs (AMD EPYC).", "r²SCAN single point (8 atoms, 864 k-points, spin-polarised): 64 s on 4 vCPUs (AMD EPYC).", "Together these used 29 vCPU-minutes."]}}